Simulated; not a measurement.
{"formula": "CoAl2F9", "space_group": "C2/m", "property": "refractive index and optical absorption", "method": {"name": "r²SCAN+U by independent particles, moved to HSE06's gap, without excitons, local fields, phonons or spin–orbit coupling", "program": "dft", "known_error": "We have no test on magnets, and in our tests on 54 other crystals with direct gaps over 1.2 eV, it missed the refractive index measured below the gap by 3% on average."}, "notes": ["In a magnet one shift for all transitions is crude, and those within an ion's own shell, which colour many such crystals, are missing.", "The onsets share the error of HSE06's gap. In our tests on 44 magnetic insulators of 3d metals, HSE06 missed the measured gap, mostly an edge of absorption, by 0.7 eV on average, and was usually too wide.", "The remaining notes are on the crystal's structure and ground state.", "In our tests on five chlorides and bromides, the gap in r²SCAN with a U was up to 1.5 eV too narrow. We have tested no fluoride, whose gap may be several eV too narrow.", "r²SCAN+U can choose the wrong magnetic order, or give one to a crystal that really has none.", "With a U, an order of the d orbitals can distort a crystal far more than it really does."], "values": {"refractive_index_at_long_wavelengths": 1.43, "electronic_permittivity": 2.05, "refractive_index_at_589_nm": 1.45, "refractive_index_at_589_nm_by_polarisation": {"at 33° from a": 1.43, "at 33° from c": 1.46, "at 3° from b": 1.46}, "birefringence_at_long_wavelengths": 0.028, "birefringence_at_589_nm": 0.033, "abbe_number": 32, "onset_of_direct_absorption_at_1_per_μm_eV": 4.17, "onset_above_band_gap_eV": 0.21, "onset_of_direct_absorption_at_10_per_μm_eV": 4.69, "direct_absorption_at_589_nm_per_μm": 0, "efficiency_of_an_ideal_solar_cell_0.5_μm_thick_by_direct_absorption_percent": 0.0}, "structure": {"cell": {"a": 8.994, "b": 5.151, "c": 6.393, "beta": 90.1}, "sites": [["Co", "2a", 0, 0, 0], ["Al", "4i", 0.3335, 0, 0.3411], ["F", "2d", 0, 0.5, 0.5], ["F", "4f", 0.25, 0.25, 0.5], ["F", "4i", 0.1752, 0, 0.1724], ["F", "8j", 0.083, 0.254, 0.822]], "relaxed_in": "r²SCAN+U (U = 2.3 eV on Co)", "starting_structure": "a calculated one, made by putting other elements into a structure from the Materials Project or the Crystallography Open Database and relaxing it with the learned potential PET-OMat"}, "ground_state": {"method": "r²SCAN+U", "program": "dft", "energy_above_hull_meV_per_atom": 34, "magnetic_order": "antiferromagnetic"}, "notes_on_the_results": {"notes": ["Every transition is moved up by 1.67 eV, which makes the least direct gap 3.96 eV, as in HSE06. That is also its band gap.", "The transition across r²SCAN+U's least direct gap is forbidden or nearly so: its Kane energy 2|p|²/m is under 0.01 eV. No transition at that point up to 3.0 eV higher has a mean Kane energy of 1 eV.", "Some polarisation reaches 1 per μm at 4.15 eV, and at 4.53 eV all of them do, a spread of 0.38 eV. The first polarisation lies at 30° from a and the last at 37° from a, 40° apart. In between, the strongest absorption falls back to 0.15 per μm, at 4.36 eV.", "Up to 11 eV, the mean ε₂, smoothed, has 5 peaks, of which the lowest in energy and the most prominent are 1.6 at 5.1 eV, 0.44 at 7.5 eV, 0.64 at 8.5 eV and 0.67 at 9.6 eV.", "The remaining notes are on the crystal's structure and ground state.", "The crystal's structure is within 0.1 Å of space group P-3m1.", "The crystal's relaxation began in space group P-3m1 with 12 atoms in the primitive cell, and didn't keep that symmetry."]}, "run_times": {"this_property": ["HSE06 single point with band energies (24 atoms, 24 k-points, bands at 4 k-points, spin-polarised): 67 s on 16 vCPUs (AMD EPYC).", "r²SCAN+U single point with independent-particle optics, 2 runs (24 atoms, 120 k-points, spin-polarised): 50 s (1 k-point for the optics, 44 empty bands) and 15 min (77 empty bands) on 16 vCPUs (AMD EPYC).", "Together these used 4.5 vCPU-hours."]}}